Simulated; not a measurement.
{"material": "amorphous As₄₃Te₃₂Se₂₅", "family": "infrared chalcogenide glasses", "design": {"base": "As", "second": "Se", "second_percent": 25, "third": "Te", "third_percent": 32, "fourth": null, "fourth_percent": 0}, "nominal_atomic_percent": {"As": 43.0, "Se": 25.0, "Te": 32.0}, "method": "One cell of this glass, which learned potentials quenched from the melt and DFT then relaxed. One cell's values scatter about the glass's. The melts were cooled under a load, which was chosen to bring six trial glasses near their measured densities. So fast a quench leaves more disorder than a real glass has, and the composition may really crystallise or unmix. VASP then calculated the cells in r²SCAN+rVV10 at one k-point, without spin. A cell counts as relaxed if no force is over 0.15 eV/Å. A learned potential proposes how the ions follow a strain or a field, and directions in which it slides are pinned. That can leave one cell's modulus a fifth too high. The moduli are Voigt's averages, an upper bound. Neighbours are counted within 0.4 Å of the sum of their covalent radii but not across four-membered rings, and their means are over the atoms. The mean bond length averages each kind of bond's median. The formation energy is from the elements' crystals and molecules, whose runs had their own cutoff and k-meshes, with no correction. The electrons' responses are plain r²SCAN's. The spectrum is of independent electrons on a finer mesh, with the empty bands raised by HSE06's shift. Tauc's line is fitted where α is 100,000 to 400,000 per cm. The index is at 1550 nm, from that spectrum alone. The index leaves out the defects' absorption, below the Tauc gap or under 0.25 eV in r²SCAN. A nearly gapless cell's index can be a fifth from the others'.", "check_against_measurements": {"summary": "Against measurements on chalcogenide films and glasses, this method's mean error, and its root-mean-square error in a change, were: density 3% low and 4% (32 cases, and 1 with no value); Young's modulus 14% low and 20% (32 cases); index 7% high and 11% (18 cases); dielectric constant κ 4% high and 24% (8 cases, and 2 with no value); Tauc gap 22% low and 29% (27 cases). Over amorphous materials of all sorts, they were 1% high and 2% for 50 bond lengths, and 1% high and 13% for 53 coordination numbers. Between like materials the Tauc gap did no better than predicting no change. There were too few cases to judge dielectric constant κ. No formation energy or thermal conductivity was compared.", "properties": {"density": {"bar": "met", "least_change_taken_as_resolved": "10%"}, "Young's modulus": {"bar": "missed, with an error in a change of 20%, against a bar of 13% and 44% for predicting no change", "least_change_taken_as_resolved": "22%"}, "refractive index": {"bar": "missed, with an error in a change of 11%, against a bar of 3.5% and 22% for predicting no change", "least_change_taken_as_resolved": "13%"}, "mean bond length": {"bar": "missed, with an error in a change of 2.7% among films, against a bar of 2% and 22% for predicting no change", "least_change_taken_as_resolved": "4%"}, "mean coordination number": {"bar": "missed, with an error in a change of 13% (15% among films), against a bar of 10% and 69% for predicting no change", "least_change_taken_as_resolved": "17%"}}, "failed": {"Tauc gap, between like materials": "an error in a change of 29%, against a bar of 9% and 24% for predicting no change"}}, "atoms_in_the_cell": {"As": 42, "Se": 25, "Te": 32}, "density_g_per_cm3": 4.986, "youngs_modulus_gpa": 17.091, "mean_coordination": 2.444, "mean_bond_length_angstrom": 2.558, "formation_energy_ev_per_atom": 0.066, "static_dielectric_constant": 17.086, "refractive_index": 3.764, "tauc_gap_ev": 0.878, "bulk_modulus_gpa": 15.49, "shear_modulus_gpa": 6.493, "electronic_dielectric_constant": 12.298, "hse06_gap_between_levels_at_gamma_ev": 0.711, "failures": [], "structure_from_the_learned_potential": {"cubic_cell_side_angstrom": 14.447, "positions_angstrom": {"As": [[5.591, 1.107, 13.967], [11.921, 11.535, 9.449], [2.046, 1.257, 9.737], [14.27, 9.558, 6.588], [4.145, 12.311, 13.2], [12.778, 5.829, 9.187], [12.206, 12.683, 2.253], [2.885, 10.39, 14.146], [4.958, 3.495, 14.157], [4.085, 12.515, 5.443], [5.439, 5.456, 7.484], [14.383, 1.994, 10.961], [8.607, 12.176, 5.343], [3.019, 3.272, 12.588], [0.716, 5.28, 1.644], [6.034, 5.349, 3.503], [3.91, 10.334, 2.016], [13.695, 13.064, 11.887], [5.125, 8.904, 10.736], [0.702, 8.637, 0.852], [4.789, 3.209, 3.54], [11.296, 9.174, 8.932], [6.555, 8.591, 5.841], [8.982, 2.017, 7.899], [10.896, 0.464, 10.939], [9.427, 5.493, 3.431], [2.363, 1.387, 6.289], [13.241, 1.533, 2.865], [11.277, 3.146, 5.398], [11.582, 13.726, 13.04], [2.662, 13.859, 0.024], [8.724, 11.236, 1.881], [11.776, 3.537, 9.472], [11.888, 10.075, 6.005], [4.451, 6.431, 1.934], [13.726, 2.946, 4.903], [12.321, 12.322, 7.097], [13.143, 0.082, 9.921], [12.845, 5.548, 12.893], [7.242, 9.899, 12.921], [10.873, 2.3, 3.076], [4.866, 9.488, 7.45]], "Se": [[9.664, 4.223, 8.552], [3.388, 3.275, 1.528], [7.678, 4.627, 1.923], [5.58, 8.561, 2.025], [7.069, 11.542, 3.642], [5.152, 8.641, 13.157], [13.71, 8.925, 8.857], [7.393, 6.884, 7.327], [11.261, 4.529, 2.178], [3.158, 4.172, 4.974], [3.833, 1.382, 11.346], [2.672, 2.955, 8.189], [1.144, 12.041, 0.458], [12.921, 13.962, 4.128], [9.463, 7.758, 2.61], [0.265, 0.608, 12.89], [10.878, 1.132, 6.672], [6.422, 10.925, 10.877], [3.268, 10.269, 5.817], [9.852, 13.32, 2.271], [1.973, 9.202, 2.921], [1.802, 6.682, 14.431], [14.374, 5.665, 11.011], [0.236, 11.973, 6.986], [0.015, 5.118, 7.623]], "Te": [[3.488, 7.282, 7.873], [3.188, 13.676, 7.656], [2.816, 6.713, 4.017], [6.898, 13.018, 7.17], [9.232, 1.913, 0.007], [13.955, 3.67, 14.391], [13.716, 9.04, 12.455], [5.639, 1.065, 6.671], [6.912, 12.023, 0.091], [3.405, 5.291, 10.905], [11.249, 3.564, 12.047], [8.241, 7.081, 10.903], [4.207, 13.751, 2.197], [9.795, 7.715, 0.06], [7.913, 5.873, 13.422], [12.517, 10.364, 3.444], [11.089, 6.894, 5.931], [14.212, 1.131, 6.719], [13.704, 6.476, 5.488], [9.693, 12.955, 9.611], [2.055, 13.356, 3.936], [2.729, 12.39, 10.991], [11.032, 7.951, 11.318], [10.363, 11.446, 12.59], [12.114, 10.182, 14.351], [13.311, 7.154, 2.065], [8.459, 10.062, 6.951], [5.955, 4.729, 10.029], [2.582, 9.719, 10.397], [7.132, 0.928, 1.638], [7.543, 1.613, 12.246], [7.628, 2.863, 5.816]]}}, "structure_relaxed_by_dft": {"cubic_cell_side_angstrom": 14.526, "positions_angstrom": {"As": [[5.551, 1.137, 13.868], [11.876, 11.514, 10.2], [2.149, 1.283, 9.611], [14.292, 9.79, 6.925], [4.168, 12.256, 13.112], [12.874, 5.721, 9.33], [12.088, 12.775, 2.427], [2.786, 10.406, 14.092], [4.77, 3.465, 14.256], [4.239, 12.619, 5.349], [5.348, 5.433, 7.664], [14.482, 2.028, 10.681], [8.675, 12.029, 5.242], [2.871, 3.341, 12.602], [0.686, 5.303, 1.799], [6.018, 5.265, 3.319], [3.967, 10.305, 1.824], [13.884, 13.085, 11.912], [5.182, 8.982, 10.54], [0.689, 8.673, 0.878], [4.692, 3.174, 3.468], [11.32, 9.252, 9.326], [6.54, 8.46, 5.741], [9.091, 2.177, 7.878], [10.901, 0.412, 11.1], [9.367, 5.438, 3.409], [2.478, 1.412, 6.195], [13.344, 1.485, 2.911], [11.462, 3.241, 5.437], [11.872, 13.923, 13.202], [2.796, 13.921, 14.41], [8.827, 11.443, 1.704], [11.813, 3.462, 9.562], [11.908, 10.182, 6.237], [4.437, 6.389, 1.735], [13.907, 2.975, 4.919], [12.467, 12.741, 8.118], [13.107, 14.469, 9.971], [12.793, 5.447, 13.024], [7.354, 9.932, 12.793], [10.975, 2.347, 3.156], [4.886, 9.445, 7.346]], "Se": [[9.852, 4.372, 8.509], [3.166, 3.155, 1.524], [7.779, 4.439, 1.891], [5.6, 8.502, 1.847], [7.159, 11.368, 3.536], [5.238, 8.715, 12.964], [13.69, 8.812, 9.046], [7.323, 6.795, 7.314], [11.31, 4.579, 2.212], [3.203, 4.272, 4.942], [3.835, 1.578, 11.292], [2.86, 2.974, 8.077], [1.204, 12.167, 0.339], [12.981, 14.033, 4.267], [9.137, 7.725, 2.68], [0.343, 0.736, 12.666], [10.983, 1.227, 6.677], [6.562, 10.964, 10.73], [3.369, 10.379, 5.673], [9.77, 13.566, 2.433], [2.047, 9.3, 2.892], [1.669, 6.642, 0.027], [14.409, 5.43, 11.217], [0.204, 12.06, 7.663], [14.409, 5.063, 7.625]], "Te": [[3.42, 7.278, 7.732], [3.324, 13.809, 7.549], [2.92, 6.771, 3.933], [7.015, 12.941, 7.117], [9.301, 1.382, 14.412], [13.943, 3.673, 0.12], [13.96, 9.238, 12.533], [5.873, 0.998, 6.71], [6.943, 12.092, 14.441], [3.308, 5.485, 11.113], [11.211, 3.488, 12.119], [8.44, 7.224, 10.98], [4.361, 13.671, 2.064], [9.809, 7.842, 0.235], [8.153, 5.905, 13.454], [11.874, 10.408, 3.601], [11.355, 7.587, 5.981], [14.416, 1.158, 6.695], [13.851, 6.607, 5.417], [9.644, 12.895, 9.99], [2.205, 13.552, 3.831], [2.736, 12.431, 10.902], [11.201, 7.937, 11.611], [10.468, 11.715, 13.388], [12.514, 10.341, 0.069], [13.429, 7.235, 2.303], [8.536, 9.873, 6.801], [5.902, 5.098, 10.297], [2.616, 9.78, 10.218], [6.994, 0.875, 1.521], [7.523, 2.128, 12.394], [7.759, 2.86, 5.745]]}}, "run_times": ["melt and quench on a learned NEP in LAMMPS, and an anneal on PET-MAD-S 1.6, 6 runs (97 to 101 atoms): 673 to 847 s each on 4 vCPUs (Intel Xeon).", "r²SCAN+rVV10 relaxation in VASP, 6 runs (97 to 101 atoms): 513 to 1,456 s each on 16 vCPUs (AMD EPYC, Intel Xeon).", "r²SCAN response to a field in VASP, with no result: 62 s on 16 vCPUs (Intel Xeon).", "r²SCAN+rVV10 elastic constants in VASP, 6 runs (97 to 101 atoms): 599 to 1,337 s each on 16 vCPUs (AMD EPYC, Intel Xeon).", "HSE06 levels in VASP, 4 runs (97 to 101 atoms): 156 to 240 s each on 16 vCPUs (AMD EPYC, Intel Xeon).", "r²SCAN optical spectrum in VASP, 4 runs (97 to 101 atoms): 420 to 562 s each on 16 vCPUs (AMD EPYC, Intel Xeon).", "r²SCAN response to a field in VASP, 3 runs (99 to 101 atoms): 3,053 to 7,037 s each on 16 vCPUs (AMD EPYC, Intel Xeon).", "r²SCAN+rVV10 force constants in VASP, 3 runs (99 to 101 atoms): 534 to 616 s each on 16 vCPUs (AMD EPYC, Intel Xeon)."]}